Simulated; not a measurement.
{"formula": "CaTe", "space_group": "Fm-3m", "property": "relaxed structure and ground state", "method": {"name": "PBE+D3", "program": "dft", "in_general": "The crystal is relaxed with density functional theory in a plane-wave PAW code, using PBE+D3, with spin. That is PBE, a GGA functional, with the D3(BJ) correction for dispersion forces. DFT starts from a learned potential's guess (PET-MAD or PET-OMat) where that lies near the starting structure, and from the starting structure too where the guess goes far. A few collinear magnetic orders are tried wherever a moment survives, and the relaxation keeps the starting symmetry unless such an order lowers it. All this is at 0 K, for perfectly ordered crystals, without zero-point energy, spin–orbit coupling or a Hubbard U.", "caveats": ["Spin–orbit coupling, which is left out, may narrow this gap. In our tests on 257 tellurides, pooled over methods from PBE and r²SCAN to hybrids and G₀W₀, it took 0.2 eV off the gap in the median, and up to 0.6."]}, "structure": {"cell": {"a": 6.291}, "sites": [["Ca", "4a", 0, 0, 0], ["Te", "4b", 0.5, 0.5, 0.5]], "relaxed_in": "PBE+D3", "starting_structure": "a measured one from the Crystallography Open Database", "before_relaxation": {"space_group": "Fm-3m", "cell": {"a": 6.345}, "sites": [["Ca", "4a", 0, 0, 0], ["Te", "4b", 0.5, 0.5, 0.5]]}}, "values": {"volume_Å3_per_atom": 31.12, "density_g_per_cm3": 4.47, "formation_energy_eV_per_atom": -1.695, "band_gap_eV": 1.43, "least_direct_gap_eV": 2.56, "magnetic_order": "none"}, "measured": ["Measured at an unlisted temperature: a = 6.345 Å (Wyckoff, Crystal Structures, volume 1, 1963; COD 9008608). The relaxed volume is 2.5% smaller."], "notes_on_the_results": {"notes": ["Relaxed CaTe: space group Fm-3m, 2 atoms in the primitive cell, 31.12 Å³ per atom, 4.47 g/cm³", "Neighbours: Ca has 6 Te at 3.15 Å [CaTe₆ octahedron]. Te has 6 Ca at 3.15 Å.", "Formation energy: −1.695 eV per atom, from fcc Ca (space group Fm-3m) and trigonal Te (space group P3_121).", "Magnetism: no moments survive from a start with parallel spins.", "Band gap (PBE+D3): 1.43 eV, indirect, from Γ to X. The least direct gap is 2.56 eV, at X. Spin–orbit coupling, which is left out, may narrow this gap. In our tests on 257 tellurides, pooled over methods from PBE and r²SCAN to hybrids and G₀W₀, it took 0.2 eV off the gap in the median, and up to 0.6."]}, "run_times": {"this_calculation": ["PBE+D3 single point, 2 runs (2 atoms): 1 s (5×5×5 k-mesh, spin-polarised) and 1 s (9×9×9 k-mesh) on 4 vCPUs (AMD EPYC).", "PBE+D3 relaxation (2 atoms, 5×5×5 k-mesh, 4 steps): 1 s on 4 vCPUs (AMD EPYC).", "PBE+D3 single point with band energies, 4 runs (2 atoms, 5×5×5 k-mesh): from 1 s (bands at 48 k-points) to 1 s (bands at 4 k-points) on 4 vCPUs (AMD EPYC), summing to 4 s.", "s-dftd3, D3 dispersion energies at several volumes (2 atoms): 1 s on 4 vCPUs (AMD EPYC).", "Together these used 32 vCPU-seconds."]}}